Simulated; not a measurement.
{"material": "amorphous Ti₀.₉Al₀.₁O₁.₉₅ on 4H-SiC", "family": "amorphous insulators on GaN and silicon carbide", "design": {"channel": "4H-SiC", "host": "Ti", "guest": "Al", "share": 0.1, "nitrogen": 0}, "what": "one periodic stack of amorphous Ti₀.₉Al₀.₁O₁.₉₅ and 4H-SiC(0001), with two interfaces", "formula": "Al4Ti31C120H24O80Si120", "method": "Quenched from the melt with the learned potential PET-MAD, and partly relaxed in r²SCAN with the channel's inner planes held. The barriers use this stack's line-up, HSE06 edges for the channel, and dielectric-dependent PBE0 edges for the vibrating glass. The channel is two mirrored halves, whose backs are capped with hydrogen and face each other across a gap.", "check_against_measurements": {"summary": "Barriers for holes were compared with 18 photoemission values from three groups, mostly of simple oxides on GaN. A change of insulator within one group's values was 0.63 eV off, against 1.03 eV for predicting no change, but among the metal oxides alone it was hardly better than predicting no change. Barriers for electrons failed the same check (1.6 eV off, no better than no change), and oxynitrides, the interface's own dipole and the other properties are unchecked.", "properties": {"barrier for holes": {"bar": "missed, with an error in a change of 0.63 eV, where 0.5 was allowed and predicting no change gives 1.03", "least_change_taken_as_resolved": "0.65 eV"}}, "failed": {"barrier for electrons": "an error in a change of 1.63 eV, against a bar of 0.50 and 1.60 for predicting no change"}}, "known_limit": "Against 12 measured cases on GaN and SiC, ten of this method's conduction edges were within about 0.8 eV, as often high as low. MgO's was about 3 eV too low, and that of an oxide of Al and Ti 1.5 eV too high. So a change in the barrier for electrons between insulators was no better than predicting none.", "caveats": ["By our own rule, a cell is partly crystallised if its cations' strongest Bragg peak is over half a perfect crystal's. Glassy ones have 0.15 to 0.4 of it, and some lie between.", "The hybrid's gaps of these glasses can miss those of real films by about 2 eV either way. Silica's is 9.9 eV against a measured 8.9 (Afanas'ev and Stesmans, 2000), and MgO's barriers on GaN are 2.3 eV for holes and 0.1 for electrons, against a measured 1.2 and 2.8 (Supardan and colleagues, 2019)."], "why_null": "On GaN, this method put the conduction edge about 3 eV too low for MgO, and 1.5 eV too high for an oxide of Al and Ti, so it gives no barrier for electrons for insulators like those.", "quench_ps": 13.8, "partly_crystallised": false, "strongest_bragg_peak_of_the_cations": 0.274, "barriers_ev": {"electrons": null, "holes": 1.616}, "r2scan_gap_at_one_k_point_ev": 1.829, "largest_force_left_ev_angstrom": 0.108, "structure_from_learned_potential": {"lattice_angstrom": [[9.228, 5.328, 0.0], [-9.228, 5.328, 0.0], [0.0, 0.0, 45.19]], "sites_fractional": [["Si", 0.0011, 0.5055, 0.6073], ["Si", 0.1694, 0.8381, 0.6049], ["Si", 0.003, 0.003, 0.6075], ["Si", 0.1726, 0.3392, 0.6091], ["Si", 0.3322, 0.6703, 0.6067], ["Si", 0.3299, 0.1669, 0.6056], ["Si", 0.4995, 0.5063, 0.6062], ["Si", 0.6679, 0.8424, 0.6078], ["Si", 0.5011, 0.0052, 0.606], ["Si", 0.6609, 0.3334, 0.6059], ["Si", 0.8314, 0.6686, 0.6048], ["Si", 0.8318, 0.1722, 0.6057], ["C", 0.1664, 0.6697, 0.592], ["C", 0.3347, 0.0036, 0.5916], ["C", 0.1658, 0.1705, 0.593], ["C", 0.3327, 0.5046, 0.5926], ["C", 0.4995, 0.8365, 0.5931], ["C", 0.4964, 0.3367, 0.5923], ["C", 0.6661, 0.6734, 0.5928], ["C", 0.8362, 0.0046, 0.5934], ["C", 0.6654, 0.1702, 0.5912], ["C", 0.8319, 0.4998, 0.593], ["C", 0.0008, 0.8363, 0.5924], ["C", 0.0037, 0.3386, 0.5943], ["Si", 0.1666, 0.6668, 0.5506], ["Si", 0.3339, 0.0006, 0.5503], ["Si", 0.1662, 0.1677, 0.5511], ["Si", 0.3328, 0.5005, 0.551], ["Si", 0.4999, 0.8336, 0.5511], ["Si", 0.4991, 0.3338, 0.5507], ["Si", 0.6661, 0.6682, 0.5509], ["Si", 0.8339, 0.0005, 0.5512], ["Si", 0.6662, 0.1671, 0.5503], ["Si", 0.8332, 0.4994, 0.5509], ["Si", 0.0002, 0.8341, 0.5506], ["Si", 0.0012, 0.3345, 0.5516], ["C", 0.1667, 0.5, 0.5369], ["C", 0.3333, 0.8333, 0.5369], ["C", 0.1667, 1.0, 0.5369], ["C", 0.3333, 0.3333, 0.5369], ["C", 0.5, 0.6667, 0.5369], ["C", 0.5, 0.1667, 0.5369], ["C", 0.6667, 0.5, 0.5369], ["C", 0.8333, 0.8333, 0.5369], ["C", 0.6667, 1.0, 0.5369], ["C", 0.8333, 0.3333, 0.5369], ["C", 0.0, 0.6667, 0.5369], ["C", 0.0, 0.1667, 0.5369], ["Si", 0.1667, 0.5, 0.495], ["Si", 0.3333, 0.8333, 0.495], ["Si", 0.1667, 1.0, 0.495], ["Si", 0.3333, 0.3333, 0.495], ["Si", 0.5, 0.6667, 0.495], ["Si", 0.5, 0.1667, 0.495], ["Si", 0.6667, 0.5, 0.495], ["Si", 0.8333, 0.8333, 0.495], ["Si", 0.6667, 1.0, 0.495], ["Si", 0.8333, 0.3333, 0.495], ["Si", 0.0, 0.6667, 0.495], ["Si", 0.0, 0.1667, 0.495], ["C", 0.1667, 0.6667, 0.481], ["C", 0.3333, 0.0, 0.481], ["C", 0.1667, 0.1667, 0.481], ["C", 0.3333, 0.5, 0.481], ["C", 0.5, 0.8333, 0.481], ["C", 0.5, 0.3333, 0.481], ["C", 0.6667, 0.6667, 0.481], ["C", 0.8333, 0.0, 0.481], ["C", 0.6667, 0.1667, 0.481], ["C", 0.8333, 0.5, 0.481], ["C", 0.0, 0.8333, 0.481], ["C", 0.0, 0.3333, 0.481], ["Si", 0.1667, 0.6667, 0.4393], ["Si", 0.3333, 0.0, 0.4393], ["Si", 0.1667, 0.1667, 0.4393], ["Si", 0.3333, 0.5, 0.4393], ["Si", 0.5, 0.8333, 0.4393], ["Si", 0.5, 0.3333, 0.4393], ["Si", 0.6667, 0.6667, 0.4393], ["Si", 0.8333, 0.0, 0.4393], ["Si", 0.6667, 0.1667, 0.4393], ["Si", 0.8333, 0.5, 0.4393], ["Si", 0.0, 0.8333, 0.4393], ["Si", 0.0, 0.3333, 0.4393], ["C", 1.0, 0.5, 0.4255], ["C", 0.1667, 0.8333, 0.4255], ["C", 0.0, 0.0, 0.4255], ["C", 0.1667, 0.3333, 0.4255], ["C", 0.3333, 0.6667, 0.4255], ["C", 0.3333, 0.1667, 0.4255], ["C", 0.5, 0.5, 0.4255], ["C", 0.6667, 0.8333, 0.4255], ["C", 0.5, 1.0, 0.4255], ["C", 0.6667, 0.3333, 0.4255], ["C", 0.8333, 0.6667, 0.4255], ["C", 0.8333, 0.1667, 0.4255], ["Si", 1.0, 0.5, 0.3836], ["Si", 0.1667, 0.8333, 0.3836], ["Si", 0.0, 0.0, 0.3836], ["Si", 0.1667, 0.3333, 0.3836], ["Si", 0.3333, 0.6667, 0.3836], ["Si", 0.3333, 0.1667, 0.3836], ["Si", 0.5, 0.5, 0.3836], ["Si", 0.6667, 0.8333, 0.3836], ["Si", 0.5, 1.0, 0.3836], ["Si", 0.6667, 0.3333, 0.3836], ["Si", 0.8333, 0.6667, 0.3836], ["Si", 0.8333, 0.1667, 0.3836], ["C", 0.1667, 0.6667, 0.3696], ["C", 0.3333, 0.0, 0.3696], ["C", 0.1667, 0.1667, 0.3696], ["C", 0.3333, 0.5, 0.3696], ["C", 0.5, 0.8333, 0.3696], ["C", 0.5, 0.3333, 0.3696], ["C", 0.6667, 0.6667, 0.3696], ["C", 0.8333, 0.0, 0.3696], ["C", 0.6667, 0.1667, 0.3696], ["C", 0.8333, 0.5, 0.3696], ["C", 0.0, 0.8333, 0.3696], ["C", 0.0, 0.3333, 0.3696], ["H", 0.1667, 0.6667, 0.3459], ["H", 0.3333, 0.0, 0.3459], ["H", 0.1667, 0.1667, 0.3459], ["H", 0.3333, 0.5, 0.3459], ["H", 0.5, 0.8333, 0.3459], ["H", 0.5, 0.3333, 0.3459], ["H", 0.6667, 0.6667, 0.3459], ["H", 0.8333, 0.0, 0.3459], ["H", 0.6667, 0.1667, 0.3459], ["H", 0.8333, 0.5, 0.3459], ["H", 0.0, 0.8333, 0.3459], ["H", 0.0, 0.3333, 0.3459], ["Si", 0.0008, 0.5013, 0.0013], ["Si", 0.1681, 0.8357, 0.0005], ["Si", 0.9998, 0.0021, 0.0006], ["Si", 0.1653, 0.335, 0.0006], ["Si", 0.3338, 0.6683, 0.0009], ["Si", 0.3333, 0.1711, 0.9997], ["Si", 0.5, 0.5011, 0.9998], ["Si", 0.6627, 0.8297, 0.0], ["Si", 0.502, 0.0037, 0.0005], ["Si", 0.6727, 0.3368, 0.9991], ["Si", 0.8348, 0.6718, 0.9991], ["Si", 0.8331, 0.1676, 0.0008], ["C", 0.1675, 0.6684, 0.0141], ["C", 0.3343, 0.0039, 0.0133], ["C", 0.1662, 0.1688, 0.014], ["C", 0.3336, 0.5007, 0.0143], ["C", 0.4998, 0.8352, 0.014], ["C", 0.5033, 0.3355, 0.0128], ["C", 0.6662, 0.666, 0.0138], ["C", 0.8305, 0.9986, 0.0134], ["C", 0.6679, 0.1693, 0.0143], ["C", 0.8353, 0.5049, 0.0134], ["C", 0.0013, 0.8358, 0.014], ["C", 0.9999, 0.3339, 0.0146], ["Si", 0.1667, 0.6669, 0.0559], ["Si", 0.3335, 0.001, 0.0556], ["Si", 0.1666, 0.167, 0.0558], ["Si", 0.3335, 0.5001, 0.0559], ["Si", 0.5002, 0.8337, 0.0558], ["Si", 0.5009, 0.3338, 0.0553], ["Si", 0.6665, 0.6662, 0.0556], ["Si", 0.8325, 0.9995, 0.0556], ["Si", 0.6668, 0.1673, 0.0558], ["Si", 0.8334, 0.501, 0.0555], ["Si", 0.0001, 0.8335, 0.0557], ["Si", 0.0, 0.3333, 0.0561], ["C", 0.1667, 0.5, 0.0695], ["C", 0.3333, 0.8333, 0.0695], ["C", 0.1667, 1.0, 0.0695], ["C", 0.3333, 0.3333, 0.0695], ["C", 0.5, 0.6667, 0.0695], ["C", 0.5, 0.1667, 0.0695], ["C", 0.6667, 0.5, 0.0695], ["C", 0.8333, 0.8333, 0.0695], ["C", 0.6667, 1.0, 0.0695], ["C", 0.8333, 0.3333, 0.0695], ["C", 0.0, 0.6667, 0.0695], ["C", 0.0, 0.1667, 0.0695], ["Si", 0.1667, 0.5, 0.1114], ["Si", 0.3333, 0.8333, 0.1114], ["Si", 0.1667, 1.0, 0.1114], ["Si", 0.3333, 0.3333, 0.1114], ["Si", 0.5, 0.6667, 0.1114], ["Si", 0.5, 0.1667, 0.1114], ["Si", 0.6667, 0.5, 0.1114], ["Si", 0.8333, 0.8333, 0.1114], ["Si", 0.6667, 1.0, 0.1114], ["Si", 0.8333, 0.3333, 0.1114], ["Si", 0.0, 0.6667, 0.1114], ["Si", 0.0, 0.1667, 0.1114], ["C", 0.1667, 0.6667, 0.1254], ["C", 0.3333, 0.0, 0.1254], ["C", 0.1667, 0.1667, 0.1254], ["C", 0.3333, 0.5, 0.1254], ["C", 0.5, 0.8333, 0.1254], ["C", 0.5, 0.3333, 0.1254], ["C", 0.6667, 0.6667, 0.1254], ["C", 0.8333, 0.0, 0.1254], ["C", 0.6667, 0.1667, 0.1254], ["C", 0.8333, 0.5, 0.1254], ["C", 0.0, 0.8333, 0.1254], ["C", 0.0, 0.3333, 0.1254], ["Si", 0.1667, 0.6667, 0.1672], ["Si", 0.3333, 0.0, 0.1672], ["Si", 0.1667, 0.1667, 0.1672], ["Si", 0.3333, 0.5, 0.1672], ["Si", 0.5, 0.8333, 0.1672], ["Si", 0.5, 0.3333, 0.1672], ["Si", 0.6667, 0.6667, 0.1672], ["Si", 0.8333, 0.0, 0.1672], ["Si", 0.6667, 0.1667, 0.1672], ["Si", 0.8333, 0.5, 0.1672], ["Si", 0.0, 0.8333, 0.1672], ["Si", 0.0, 0.3333, 0.1672], ["C", 1.0, 0.5, 0.181], ["C", 0.1667, 0.8333, 0.181], ["C", 0.0, 0.0, 0.181], ["C", 0.1667, 0.3333, 0.181], ["C", 0.3333, 0.6667, 0.181], ["C", 0.3333, 0.1667, 0.181], ["C", 0.5, 0.5, 0.181], ["C", 0.6667, 0.8333, 0.181], ["C", 0.5, 1.0, 0.181], ["C", 0.6667, 0.3333, 0.181], ["C", 0.8333, 0.6667, 0.181], ["C", 0.8333, 0.1667, 0.181], ["Si", 1.0, 0.5, 0.2229], ["Si", 0.1667, 0.8333, 0.2229], ["Si", 0.0, 0.0, 0.2229], ["Si", 0.1667, 0.3333, 0.2229], ["Si", 0.3333, 0.6667, 0.2229], ["Si", 0.3333, 0.1667, 0.2229], ["Si", 0.5, 0.5, 0.2229], ["Si", 0.6667, 0.8333, 0.2229], ["Si", 0.5, 1.0, 0.2229], ["Si", 0.6667, 0.3333, 0.2229], ["Si", 0.8333, 0.6667, 0.2229], ["Si", 0.8333, 0.1667, 0.2229], ["C", 0.1667, 0.6667, 0.2368], ["C", 0.3333, 0.0, 0.2368], ["C", 0.1667, 0.1667, 0.2368], ["C", 0.3333, 0.5, 0.2368], ["C", 0.5, 0.8333, 0.2368], ["C", 0.5, 0.3333, 0.2368], ["C", 0.6667, 0.6667, 0.2368], ["C", 0.8333, 0.0, 0.2368], ["C", 0.6667, 0.1667, 0.2368], ["C", 0.8333, 0.5, 0.2368], ["C", 0.0, 0.8333, 0.2368], ["C", 0.0, 0.3333, 0.2368], ["H", 0.1667, 0.6667, 0.2605], ["H", 0.3333, 0.0, 0.2605], ["H", 0.1667, 0.1667, 0.2605], ["H", 0.3333, 0.5, 0.2605], ["H", 0.5, 0.8333, 0.2605], ["H", 0.5, 0.3333, 0.2605], ["H", 0.6667, 0.6667, 0.2605], ["H", 0.8333, 0.0, 0.2605], ["H", 0.6667, 0.1667, 0.2605], ["H", 0.8333, 0.5, 0.2605], ["H", 0.0, 0.8333, 0.2605], ["H", 0.0, 0.3333, 0.2605], ["Ti", 0.8217, 0.3022, 0.9395], ["O", 0.1849, 0.6886, 0.7019], ["O", 0.6311, 0.3203, 0.6415], ["O", 0.183, 0.8428, 0.6414], ["Ti", 0.1438, 0.5017, 0.9369], ["O", 0.4921, 0.5137, 0.642], ["O", 0.6245, 0.633, 0.7984], ["O", 0.7202, 0.716, 0.6945], ["Ti", 0.4911, 0.6886, 0.9374], ["Ti", 0.1268, 0.9835, 0.6748], ["Ti", 0.3291, 0.3401, 0.9418], ["O", 0.9206, 0.6322, 0.8124], ["O", 0.0208, 0.797, 0.6845], ["Al", 0.6191, 0.3139, 0.7664], ["Ti", 0.1747, 0.4358, 0.8225], ["O", 0.7767, 0.724, 0.8577], ["O", 0.5642, 0.9123, 0.7001], ["O", 0.2394, 0.0207, 0.8166], ["Ti", 0.17, 0.6846, 0.6622], ["O", 0.7462, 0.135, 0.8341], ["O", 0.4406, 0.5938, 0.6992], ["O", 0.1989, 0.7549, 0.8513], ["O", 0.2179, 0.3537, 0.7076], ["O", 0.6053, 0.8637, 0.8566], ["Ti", 0.9263, 0.3476, 0.7593], ["O", 0.9436, 0.6003, 0.8786], ["O", 0.014, 0.4357, 0.8461], ["O", 0.7478, 0.2909, 0.7374], ["O", 0.3528, 0.9904, 0.9121], ["O", 0.9944, 0.3804, 0.9151], ["O", 0.0032, 0.4897, 0.9651], ["O", 0.9917, 0.3847, 0.7157], ["Ti", 0.3372, 0.5026, 0.736], ["O", 0.8111, 0.1731, 0.641], ["O", 0.0402, 0.799, 0.744], ["O", 0.1434, 0.0825, 0.7653], ["O", 0.8366, 0.1415, 0.6926], ["O", 0.4853, 0.4982, 0.9628], ["O", 0.3124, 0.5076, 0.9223], ["Ti", 0.1639, 0.7057, 0.7424], ["O", 0.8052, 0.4804, 0.6911], ["Ti", 0.6121, 0.7797, 0.7138], ["Ti", 0.8312, 0.3189, 0.8254], ["Ti", 0.4636, 0.4778, 0.8048], ["O", 0.9853, 0.5505, 0.757], ["O", 0.3183, 0.1459, 0.6418], ["O", 0.2384, 0.582, 0.7525], ["Ti", 0.8303, 0.6529, 0.6792], ["O", 0.447, 0.3333, 0.6863], ["O", 0.2123, 0.7523, 0.7874], ["O", 0.0165, 0.3641, 0.7965], ["Ti", 0.524, 0.0142, 0.9247], ["O", 0.3287, 0.194, 0.9638], ["O", 0.0505, 0.0449, 0.7059], ["Ti", 0.8946, 0.8553, 0.9382], ["O", 0.0354, 0.861, 0.9148], ["O", 0.5528, 0.6268, 0.9016], ["O", 0.7608, 0.3055, 0.7873], ["O", 0.3201, 0.0294, 0.6932], ["Ti", 0.1091, 0.5947, 0.8719], ["O", 0.3735, 0.8634, 0.7451], ["Al", 0.2525, 0.864, 0.8193], ["Ti", 0.4808, 0.2066, 0.6671], ["O", 0.8366, 0.1783, 0.9646], ["O", 0.6034, 0.1619, 0.6906], ["O", 0.7152, 0.5087, 0.7605], ["O", 0.4822, 0.1566, 0.7465], ["O", 0.821, 0.663, 0.6402], ["O", 0.6689, 0.8748, 0.6437], ["O", 0.8379, 0.6933, 0.9631], ["Ti", 0.6863, 0.7927, 0.8794], ["O", 0.1745, 0.8356, 0.9645], ["O", 0.9923, 0.0012, 0.9645], ["O", 0.1762, 0.6654, 0.9134], ["O", 0.5155, 0.6982, 0.7509], ["O", 0.729, 0.3941, 0.8438], ["O", 0.7739, 0.8877, 0.7387], ["Ti", 0.4527, 0.0256, 0.7197], ["O", 0.0216, 0.9995, 0.6436], ["O", 0.2295, 0.2978, 0.8174], ["O", 0.5085, 0.8388, 0.9166], ["O", 0.6166, 0.882, 0.7915], ["Ti", 0.0148, 0.2135, 0.7119], ["O", 0.9655, 0.1908, 0.7497], ["Ti", 0.8856, 0.6457, 0.7732], ["O", 0.6861, 0.1798, 0.9138], ["Ti", 0.3895, 0.4712, 0.8804], ["O", 0.3337, 0.6641, 0.9646], ["O", 0.3167, 0.6719, 0.6433], ["O", 0.8753, 0.8231, 0.779], ["Ti", 0.9902, 0.9424, 0.7468], ["O", 0.3644, 0.4105, 0.7653], ["Ti", 0.8076, 0.3162, 0.7], ["Ti", 0.4001, 0.7688, 0.7815], ["O", 0.0162, 0.5285, 0.6439], ["O", 0.1991, 0.3498, 0.6451], ["Ti", 0.8285, 0.5893, 0.8479], ["O", 0.1693, 0.343, 0.9638], ["O", 0.343, 0.5886, 0.8063], ["O", 0.6999, 0.3414, 0.9633], ["O", 0.2488, 0.5037, 0.8644], ["Al", 0.6909, 0.7879, 0.7737], ["Ti", 0.3614, 0.4354, 0.6728], ["Ti", 0.2747, 0.1734, 0.7953], ["O", 0.5116, 0.0186, 0.6423], ["Al", 0.611, 0.961, 0.8255], ["O", 0.4344, 0.9123, 0.8141], ["Ti", 0.1841, 0.8395, 0.9247], ["Ti", 0.6701, 0.025, 0.665], ["O", 0.4813, 0.3018, 0.795], ["O", 0.4768, 0.4721, 0.8471], ["O", 0.8027, 0.8996, 0.9105], ["O", 0.5082, 0.0099, 0.9645], ["O", 0.6448, 0.8038, 0.9639], ["O", 0.3474, 0.307, 0.9038]]}, "structure_after_r2scan": {"lattice_angstrom": [[9.228, 5.328, 0.0], [-9.228, 5.328, 0.0], [0.0, 0.0, 45.19]], "sites_fractional": [["Si", 0.0, 0.5029, 0.6068], ["Si", 0.1682, 0.8355, 0.6046], ["Si", 0.0024, 0.9992, 0.6077], ["Si", 0.1716, 0.3357, 0.6088], ["Si", 0.3308, 0.668, 0.6065], ["Si", 0.3297, 0.1637, 0.6056], ["Si", 0.4983, 0.5022, 0.6061], ["Si", 0.6667, 0.8376, 0.6071], ["Si", 0.5003, 0.0014, 0.6056], ["Si", 0.66, 0.33, 0.6058], ["Si", 0.8303, 0.6649, 0.6048], ["Si", 0.8306, 0.1687, 0.6062], ["C", 0.1655, 0.6675, 0.5918], ["C", 0.3342, 0.0009, 0.5916], ["C", 0.1652, 0.1672, 0.5932], ["C", 0.3322, 0.5023, 0.5928], ["C", 0.4988, 0.8335, 0.5928], ["C", 0.4959, 0.3337, 0.5923], ["C", 0.6653, 0.6697, 0.5928], ["C", 0.8359, 0.002, 0.5936], ["C", 0.6652, 0.1674, 0.5914], ["C", 0.8307, 0.497, 0.5928], ["C", 0.9993, 0.833, 0.5924], ["C", 0.0022, 0.3354, 0.5946], ["Si", 0.1664, 0.6665, 0.5504], ["Si", 0.3338, 0.0002, 0.5503], ["Si", 0.1661, 0.1669, 0.5512], ["Si", 0.3327, 0.5002, 0.551], ["Si", 0.4996, 0.833, 0.5509], ["Si", 0.4989, 0.3331, 0.5507], ["Si", 0.6659, 0.6675, 0.5509], ["Si", 0.8341, 0.0002, 0.5513], ["Si", 0.6662, 0.1667, 0.5504], ["Si", 0.8329, 0.4988, 0.5508], ["Si", 0.9999, 0.8335, 0.5507], ["Si", 0.0008, 0.3337, 0.5516], ["C", 0.1667, 0.5, 0.5369], ["C", 0.3333, 0.8333, 0.5369], ["C", 0.1667, 1.0, 0.5369], ["C", 0.3333, 0.3333, 0.5369], ["C", 0.5, 0.6667, 0.5369], ["C", 0.5, 0.1667, 0.5369], ["C", 0.6667, 0.5, 0.5369], ["C", 0.8333, 0.8333, 0.5369], ["C", 0.6667, 1.0, 0.5369], ["C", 0.8333, 0.3333, 0.5369], ["C", 0.0, 0.6667, 0.5369], ["C", 0.0, 0.1667, 0.5369], ["Si", 0.1667, 0.5, 0.495], ["Si", 0.3333, 0.8333, 0.495], ["Si", 0.1667, 1.0, 0.495], ["Si", 0.3333, 0.3333, 0.495], ["Si", 0.5, 0.6667, 0.495], ["Si", 0.5, 0.1667, 0.495], ["Si", 0.6667, 0.5, 0.495], ["Si", 0.8333, 0.8333, 0.495], ["Si", 0.6667, 1.0, 0.495], ["Si", 0.8333, 0.3333, 0.495], ["Si", 0.0, 0.6667, 0.495], ["Si", 0.0, 0.1667, 0.495], ["C", 0.1667, 0.6667, 0.481], ["C", 0.3333, 0.0, 0.481], ["C", 0.1667, 0.1667, 0.481], ["C", 0.3333, 0.5, 0.481], ["C", 0.5, 0.8333, 0.481], ["C", 0.5, 0.3333, 0.481], ["C", 0.6667, 0.6667, 0.481], ["C", 0.8333, 0.0, 0.481], ["C", 0.6667, 0.1667, 0.481], ["C", 0.8333, 0.5, 0.481], ["C", 0.0, 0.8333, 0.481], ["C", 0.0, 0.3333, 0.481], ["Si", 0.1667, 0.6667, 0.4393], ["Si", 0.3333, 0.0, 0.4393], ["Si", 0.1667, 0.1667, 0.4393], ["Si", 0.3333, 0.5, 0.4393], ["Si", 0.5, 0.8333, 0.4393], ["Si", 0.5, 0.3333, 0.4393], ["Si", 0.6667, 0.6667, 0.4393], ["Si", 0.8333, 0.0, 0.4393], ["Si", 0.6667, 0.1667, 0.4393], ["Si", 0.8333, 0.5, 0.4393], ["Si", 0.0, 0.8333, 0.4393], ["Si", 0.0, 0.3333, 0.4393], ["C", 1.0, 0.5, 0.4255], ["C", 0.1667, 0.8333, 0.4255], ["C", 0.0, 0.0, 0.4255], ["C", 0.1667, 0.3333, 0.4255], ["C", 0.3333, 0.6667, 0.4255], ["C", 0.3333, 0.1667, 0.4255], ["C", 0.5, 0.5, 0.4255], ["C", 0.6667, 0.8333, 0.4255], ["C", 0.5, 1.0, 0.4255], ["C", 0.6667, 0.3333, 0.4255], ["C", 0.8333, 0.6667, 0.4255], ["C", 0.8333, 0.1667, 0.4255], ["Si", 1.0, 0.5, 0.3836], ["Si", 0.1667, 0.8333, 0.3836], ["Si", 0.0, 0.0, 0.3836], ["Si", 0.1667, 0.3333, 0.3836], ["Si", 0.3333, 0.6667, 0.3836], ["Si", 0.3333, 0.1667, 0.3836], ["Si", 0.5, 0.5, 0.3836], ["Si", 0.6667, 0.8333, 0.3836], ["Si", 0.5, 1.0, 0.3836], ["Si", 0.6667, 0.3333, 0.3836], ["Si", 0.8333, 0.6667, 0.3836], ["Si", 0.8333, 0.1667, 0.3836], ["C", 0.1667, 0.6667, 0.3696], ["C", 0.3333, 0.0, 0.3696], ["C", 0.1667, 0.1667, 0.3696], ["C", 0.3333, 0.5, 0.3696], ["C", 0.5, 0.8333, 0.3696], ["C", 0.5, 0.3333, 0.3696], ["C", 0.6667, 0.6667, 0.3696], ["C", 0.8333, 0.0, 0.3696], ["C", 0.6667, 0.1667, 0.3696], ["C", 0.8333, 0.5, 0.3696], ["C", 0.0, 0.8333, 0.3696], ["C", 0.0, 0.3333, 0.3696], ["H", 0.1667, 0.6667, 0.3459], ["H", 0.3333, 0.0, 0.3459], ["H", 0.1667, 0.1667, 0.3459], ["H", 0.3333, 0.5, 0.3459], ["H", 0.5, 0.8333, 0.3459], ["H", 0.5, 0.3333, 0.3459], ["H", 0.6667, 0.6667, 0.3459], ["H", 0.8333, 0.0, 0.3459], ["H", 0.6667, 0.1667, 0.3459], ["H", 0.8333, 0.5, 0.3459], ["H", 0.0, 0.8333, 0.3459], ["H", 0.0, 0.3333, 0.3459], ["Si", 0.0006, 0.4995, 0.0012], ["Si", 0.1681, 0.8334, 0.0003], ["Si", 0.0002, 0.9998, 0.0], ["Si", 0.1657, 0.3329, 0.001], ["Si", 0.3339, 0.6663, 0.0008], ["Si", 0.3335, 0.1686, 1.0], ["Si", 0.5002, 0.4989, 0.0001], ["Si", 0.6621, 0.8276, 0.0], ["Si", 0.5017, 0.0013, 0.0004], ["Si", 0.6728, 0.3347, 0.9989], ["Si", 0.8347, 0.6696, 0.9991], ["Si", 0.8332, 0.1658, 0.0007], ["C", 0.1675, 0.6666, 0.014], ["C", 0.3343, 0.0016, 0.0133], ["C", 0.166, 0.1665, 0.014], ["C", 0.3339, 0.4993, 0.0144], ["C", 0.4995, 0.8335, 0.0141], ["C", 0.5036, 0.3336, 0.0129], ["C", 0.6666, 0.6645, 0.0139], ["C", 0.8311, 0.9971, 0.013], ["C", 0.6677, 0.1672, 0.0141], ["C", 0.8352, 0.503, 0.0134], ["C", 0.0016, 0.8341, 0.0138], ["C", 0.9998, 0.3323, 0.0146], ["Si", 0.1667, 0.6666, 0.0558], ["Si", 0.3334, 0.0005, 0.0555], ["Si", 0.1663, 0.1664, 0.0557], ["Si", 0.3335, 0.4998, 0.0559], ["Si", 0.4999, 0.8333, 0.0558], ["Si", 0.5011, 0.3334, 0.0553], ["Si", 0.6665, 0.6659, 0.0556], ["Si", 0.8325, 0.9992, 0.0554], ["Si", 0.6668, 0.1668, 0.0557], ["Si", 0.8334, 0.5007, 0.0554], ["Si", 0.0002, 0.8333, 0.0555], ["Si", 0.9999, 0.3329, 0.056], ["C", 0.1667, 0.5, 0.0695], ["C", 0.3333, 0.8333, 0.0695], ["C", 0.1667, 1.0, 0.0695], ["C", 0.3333, 0.3333, 0.0695], ["C", 0.5, 0.6667, 0.0695], ["C", 0.5, 0.1667, 0.0695], ["C", 0.6667, 0.5, 0.0695], ["C", 0.8333, 0.8333, 0.0695], ["C", 0.6667, 1.0, 0.0695], ["C", 0.8333, 0.3333, 0.0695], ["C", 0.0, 0.6667, 0.0695], ["C", 0.0, 0.1667, 0.0695], ["Si", 0.1667, 0.5, 0.1114], ["Si", 0.3333, 0.8333, 0.1114], ["Si", 0.1667, 1.0, 0.1114], ["Si", 0.3333, 0.3333, 0.1114], ["Si", 0.5, 0.6667, 0.1114], ["Si", 0.5, 0.1667, 0.1114], ["Si", 0.6667, 0.5, 0.1114], ["Si", 0.8333, 0.8333, 0.1114], ["Si", 0.6667, 1.0, 0.1114], ["Si", 0.8333, 0.3333, 0.1114], ["Si", 0.0, 0.6667, 0.1114], ["Si", 0.0, 0.1667, 0.1114], ["C", 0.1667, 0.6667, 0.1254], ["C", 0.3333, 0.0, 0.1254], ["C", 0.1667, 0.1667, 0.1254], ["C", 0.3333, 0.5, 0.1254], ["C", 0.5, 0.8333, 0.1254], ["C", 0.5, 0.3333, 0.1254], ["C", 0.6667, 0.6667, 0.1254], ["C", 0.8333, 0.0, 0.1254], ["C", 0.6667, 0.1667, 0.1254], ["C", 0.8333, 0.5, 0.1254], ["C", 0.0, 0.8333, 0.1254], ["C", 0.0, 0.3333, 0.1254], ["Si", 0.1667, 0.6667, 0.1672], ["Si", 0.3333, 0.0, 0.1672], ["Si", 0.1667, 0.1667, 0.1672], ["Si", 0.3333, 0.5, 0.1672], ["Si", 0.5, 0.8333, 0.1672], ["Si", 0.5, 0.3333, 0.1672], ["Si", 0.6667, 0.6667, 0.1672], ["Si", 0.8333, 0.0, 0.1672], ["Si", 0.6667, 0.1667, 0.1672], ["Si", 0.8333, 0.5, 0.1672], ["Si", 0.0, 0.8333, 0.1672], ["Si", 0.0, 0.3333, 0.1672], ["C", 1.0, 0.5, 0.181], ["C", 0.1667, 0.8333, 0.181], ["C", 0.0, 0.0, 0.181], ["C", 0.1667, 0.3333, 0.181], ["C", 0.3333, 0.6667, 0.181], ["C", 0.3333, 0.1667, 0.181], ["C", 0.5, 0.5, 0.181], ["C", 0.6667, 0.8333, 0.181], ["C", 0.5, 1.0, 0.181], ["C", 0.6667, 0.3333, 0.181], ["C", 0.8333, 0.6667, 0.181], ["C", 0.8333, 0.1667, 0.181], ["Si", 1.0, 0.5, 0.2229], ["Si", 0.1667, 0.8333, 0.2229], ["Si", 0.0, 0.0, 0.2229], ["Si", 0.1667, 0.3333, 0.2229], ["Si", 0.3333, 0.6667, 0.2229], ["Si", 0.3333, 0.1667, 0.2229], ["Si", 0.5, 0.5, 0.2229], ["Si", 0.6667, 0.8333, 0.2229], ["Si", 0.5, 1.0, 0.2229], ["Si", 0.6667, 0.3333, 0.2229], ["Si", 0.8333, 0.6667, 0.2229], ["Si", 0.8333, 0.1667, 0.2229], ["C", 0.1667, 0.6667, 0.2368], ["C", 0.3333, 0.0, 0.2368], ["C", 0.1667, 0.1667, 0.2368], ["C", 0.3333, 0.5, 0.2368], ["C", 0.5, 0.8333, 0.2368], ["C", 0.5, 0.3333, 0.2368], ["C", 0.6667, 0.6667, 0.2368], ["C", 0.8333, 0.0, 0.2368], ["C", 0.6667, 0.1667, 0.2368], ["C", 0.8333, 0.5, 0.2368], ["C", 0.0, 0.8333, 0.2368], ["C", 0.0, 0.3333, 0.2368], ["H", 0.1667, 0.6667, 0.2605], ["H", 0.3333, 0.0, 0.2605], ["H", 0.1667, 0.1667, 0.2605], ["H", 0.3333, 0.5, 0.2605], ["H", 0.5, 0.8333, 0.2605], ["H", 0.5, 0.3333, 0.2605], ["H", 0.6667, 0.6667, 0.2605], ["H", 0.8333, 0.0, 0.2605], ["H", 0.6667, 0.1667, 0.2605], ["H", 0.8333, 0.5, 0.2605], ["H", 0.0, 0.8333, 0.2605], ["H", 0.0, 0.3333, 0.2605], ["Ti", 0.8226, 0.2999, 0.9396], ["O", 0.1803, 0.6654, 0.7021], ["O", 0.6297, 0.3114, 0.6415], ["O", 0.1796, 0.84, 0.6412], ["Ti", 0.1476, 0.4942, 0.9381], ["O", 0.4909, 0.503, 0.6421], ["O", 0.6104, 0.6014, 0.7976], ["O", 0.7139, 0.6881, 0.6945], ["Ti", 0.4928, 0.6829, 0.9375], ["Ti", 0.124, 0.9619, 0.6739], ["Ti", 0.3304, 0.3342, 0.9425], ["O", 0.909, 0.5893, 0.8133], ["O", 0.019, 0.7718, 0.6839], ["Al", 0.6105, 0.28, 0.7669], ["Ti", 0.1644, 0.4031, 0.8234], ["O", 0.7715, 0.6828, 0.8581], ["O", 0.5612, 0.8906, 0.6996], ["O", 0.2303, 0.9848, 0.8192], ["Ti", 0.1651, 0.6785, 0.6624], ["O", 0.7416, 0.0955, 0.8338], ["O", 0.431, 0.5728, 0.6983], ["O", 0.1764, 0.7114, 0.8512], ["O", 0.2135, 0.3266, 0.7075], ["O", 0.6016, 0.8225, 0.8556], ["Ti", 0.9186, 0.3179, 0.7596], ["O", 0.9268, 0.5525, 0.8808], ["O", 0.002, 0.3941, 0.8478], ["O", 0.7448, 0.2654, 0.7374], ["O", 0.3569, 0.982, 0.9113], ["O", 0.9998, 0.3729, 0.9155], ["O", 0.0031, 0.487, 0.9649], ["O", 0.9902, 0.3591, 0.7165], ["Ti", 0.3309, 0.4765, 0.7354], ["O", 0.8074, 0.1638, 0.6418], ["O", 0.0317, 0.768, 0.7435], ["O", 0.1358, 0.0481, 0.7669], ["O", 0.8341, 0.1171, 0.693], ["O", 0.4864, 0.494, 0.963], ["O", 0.3141, 0.5006, 0.9223], ["Ti", 0.1578, 0.6787, 0.7421], ["O", 0.8071, 0.4584, 0.6909], ["Ti", 0.6058, 0.7541, 0.7132], ["Ti", 0.8232, 0.2804, 0.8258], ["Ti", 0.4516, 0.4457, 0.8041], ["O", 0.9799, 0.5215, 0.7574], ["O", 0.3199, 0.1421, 0.642], ["O", 0.2344, 0.5563, 0.7527], ["Ti", 0.8273, 0.6293, 0.6787], ["O", 0.4509, 0.3194, 0.6868], ["O", 0.206, 0.7265, 0.7873], ["O", 0.0096, 0.3373, 0.7972], ["Ti", 0.5271, 0.0082, 0.9248], ["O", 0.3298, 0.1881, 0.9639], ["O", 0.0466, 0.0162, 0.7067], ["Ti", 0.9069, 0.8475, 0.9378], ["O", 0.0399, 0.8454, 0.9128], ["O", 0.5538, 0.6117, 0.9023], ["O", 0.7511, 0.2688, 0.7877], ["O", 0.3171, 0.0052, 0.6923], ["Ti", 0.0975, 0.5565, 0.8738], ["O", 0.368, 0.835, 0.745], ["Al", 0.243, 0.8277, 0.8206], ["Ti", 0.4825, 0.1932, 0.6668], ["O", 0.8368, 0.1754, 0.9643], ["O", 0.6017, 0.1422, 0.6907], ["O", 0.7072, 0.4747, 0.7614], ["O", 0.4777, 0.1266, 0.7459], ["O", 0.8186, 0.6537, 0.6403], ["O", 0.6665, 0.8633, 0.6433], ["O", 0.8378, 0.6882, 0.9629], ["Ti", 0.6923, 0.7649, 0.8792], ["O", 0.1729, 0.8303, 0.9641], ["O", 0.9969, 0.9974, 0.9637], ["O", 0.1774, 0.6544, 0.9134], ["O", 0.5105, 0.6709, 0.7498], ["O", 0.7159, 0.3502, 0.8441], ["O", 0.7704, 0.8585, 0.7387], ["Ti", 0.4483, 0.9981, 0.7186], ["O", 0.021, 0.9902, 0.644], ["O", 0.2193, 0.265, 0.8175], ["O", 0.5081, 0.8313, 0.9163], ["O", 0.6066, 0.8507, 0.7907], ["Ti", 0.0107, 0.1858, 0.7125], ["O", 0.9595, 0.1638, 0.7503], ["Ti", 0.8768, 0.6109, 0.7743], ["O", 0.6889, 0.1751, 0.9138], ["Ti", 0.389, 0.457, 0.8808], ["O", 0.3325, 0.6586, 0.9643], ["O", 0.3127, 0.6711, 0.643], ["O", 0.8658, 0.7871, 0.7794], ["Ti", 0.9828, 0.9097, 0.7471], ["O", 0.3627, 0.3884, 0.7648], ["Ti", 0.8078, 0.2931, 0.7001], ["Ti", 0.3903, 0.7376, 0.7812], ["O", 0.014, 0.5259, 0.6434], ["O", 0.1977, 0.3434, 0.6449], ["Ti", 0.8194, 0.5446, 0.8491], ["O", 0.1703, 0.3391, 0.9641], ["O", 0.3308, 0.5544, 0.8064], ["O", 0.6996, 0.3376, 0.9631], ["O", 0.2421, 0.4803, 0.865], ["Al", 0.6832, 0.7571, 0.7731], ["Ti", 0.3588, 0.4156, 0.6719], ["Ti", 0.2633, 0.1352, 0.7975], ["O", 0.5095, 0.0095, 0.6421], ["Al", 0.6021, 0.9228, 0.8255], ["O", 0.4238, 0.8733, 0.8159], ["Ti", 0.1899, 0.8293, 0.9245], ["Ti", 0.6661, 0.0101, 0.6645], ["O", 0.4675, 0.2656, 0.7949], ["O", 0.4664, 0.4446, 0.8474], ["O", 0.8026, 0.877, 0.9106], ["O", 0.5065, 0.0035, 0.9643], ["O", 0.6399, 0.7994, 0.9642], ["O", 0.3473, 0.2967, 0.9047]]}, "definitions": "The barrier for holes is the channel's valence edge less the insulator's, and that for electrons is the insulator's conduction edge less the channel's. By our own rule, the glass's valence edge passes over one filled level for every 20 anions, which in oxides usually puts it 0.2 to 0.7 eV under the highest, and with nitrogen can put it further. Its conduction edge passes over up to as many empty levels that are spread over fewer than ten atoms.", "run_times": ["r²SCAN and HSE06 on the channel's crystal (8 atoms): 8 s on 16 vCPUs (Intel Xeon).", "melt, quench and vibrations of the glass with PET-MAD, 6 runs (106 atoms): 2,330 to 3,290 s each on 4 vCPUs (AMD EPYC).", "r²SCAN relaxation of the glass in the DFT code, 6 runs (106 atoms): 191 to 702 s each on 16 vCPUs (AMD EPYC, Intel Xeon).", "levels of the glass in the DFT code, once with HSE06 and twice with dielectric-dependent PBE0, 6 runs (106 atoms): 245 to 395 s each on 16 vCPUs (AMD EPYC).", "melt and quench of the insulator on the channel with PET-MAD, 10 runs (283 atoms): 729 to 1,799 s each on 16 vCPUs (AMD EPYC, Intel Xeon).", "r²SCAN relaxation of the stack in the DFT code, 10 runs (379 atoms): 219 to 431 s each on 16 vCPUs (AMD EPYC, Intel Xeon)."]}